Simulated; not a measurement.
{"formula": "ZnCoRhO4", "space_group": "Imma", "property": "effective masses", "method": {"name": "r²SCAN+U without spin–orbit coupling or phonons, as the bare bands' conductivity masses, averaged over each edge's carriers at 300 K", "program": "The DFT code and BoltzTraP2 26.3.1", "known_error": "We have no test on the edges of a gap that may lie between d levels, whose masses depend strongly on the functional and the U."}, "notes": ["A carrier's mass is the harmonic mean over directions.", "The distance to the next band is the least at one k-point, among the states within 0.1 eV of the edge.", "Coordinates of k are in the reciprocal axes of the conventional cell.", "The remaining notes are on the crystal's structure and ground state.", "In a compound of low-spin Fe, Co or Ni without moments, the gap in r²SCAN+U can be too wide as well as too narrow."], "caution": "Some of these results are doubtful; see the notes after them.", "structure": {"cell": {"a": 5.778, "b": 5.942, "c": 8.322}, "sites": [["Zn", "4e", 0, 0.25, 0.6271], ["Co", "4c", 0.25, 0.25, 0.25], ["Rh", "4a", 0, 0, 0], ["O", "8h", 0, 0.0322, 0.2444], ["O", "8i", 0.2358, 0.25, 0.0204]], "relaxed_in": "r²SCAN+U (U = 2.3 eV on Co)", "starting_structure": "a calculated one from the Alexandria database"}, "values": {"electron_mass_mₑ": 0.82, "electron_masses_by_direction_mₑ": {"along b": 0.72, "along c": 0.82, "along a": 0.97}, "electron_density_of_states_mass_mₑ": 0.81, "effective_density_of_conduction_states_at_300_K_per_cm3": 1.8e+19, "conduction_bottom_at": "zone-boundary point k = (0, 0, 1)", "distance_to_the_next_conduction_band_eV": 0.45, "hole_mass_mₑ": 1.9, "hole_masses_by_direction_mₑ": {"along c": 1.4, "along b": 1.7, "along a": 3.2}, "hole_density_of_states_mass_mₑ": 1.8, "effective_density_of_valence_states_at_300_K_per_cm3": 6.3e+19, "valence_top_at": "zone-boundary point k = (0, 0, 1)", "distance_to_the_next_valence_band_eV": 0.17}, "ground_state": {"method": "r²SCAN+U", "program": "dft", "energy_above_hull_meV_per_atom": 9, "magnetic_order": "none"}, "notes_on_the_results": {"notes": ["The gap of these bands, 1.10 eV, is well under HSE06's with spin–orbit coupling, 2.52, but HSE06 can overstate the gaps of such compounds, so either may be the nearer."]}, "run_times": {"this_property": ["r²SCAN+U single point with band energies, 5 runs (14 atoms, 300 k-points): from 11 s (bands at 64 k-points) to 29 s (bands at 320 k-points) on 16 vCPUs (Intel Xeon), summing to 1.8 min.", "r²SCAN+U single point with band energies (14 atoms, 300 k-points, bands at 12 k-points): 44 s on 4 vCPUs (Intel Xeon).", "BoltzTraP2, band interpolation and Boltzmann transport (14 atoms, 6 bands, 498 irreducible k-points): 31 s on 4 vCPUs (AMD EPYC).", "Together these used 33 vCPU-minutes."]}}